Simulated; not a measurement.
{"material": "amorphous Ti₄₅Ta₃₈Ba₁₇ oxide", "nominal_atomic_percent": {"Ba": 5.63, "O": 66.89, "Ta": 12.58, "Ti": 14.9}, "how_its_cells_were_made": "The learned potential PET-MAD-S 1.6 cooled 6 melts of about 98 atoms (starting temperature 4100 to 4400 K) at 90 to 97 K/ps, with its pressure corrected to DFT's, to 45% of their starting temperature, and then to 300 K in a few ps. VASP, in r²SCAN+rVV10 without spin, then relaxed each glass's atoms and volume at 0 K. Springs kept the hot anions from pairing. So fast a quench leaves more disorder than a real glass has, and the composition may really crystallise or unmix.", "cells": 6, "density": {"method": "The volume that VASP's r²SCAN+rVV10 gave after the learned potential's quench.", "known_error": "It was 4% from the measured density (root mean square) in 45 oxide glasses and dense films.", "g_per_cm3": 5.85}, "thermal_conductivity": {"method": "Calculated by the harmonic theory of Allen and Feldman, in r²SCAN+rVV10 without spin, by our plane-wave PAW DFT code. That relaxed each cell's atoms again at its volume, to 0.003 eV/Å, and found its force constants by perturbation theory, at 500 eV and Γ. They were interpolated to 4×4×4 wavevectors, with the long-ranged forces of the Born charges. A mode's diffusivity sums its couplings to the others by the heat flux, and we gave that sum's delta function a Gaussian's standard deviation of 1.1 to 1.2 meV, which is four spacings of the lower half of the modes. The modes have Bose–Einstein statistics, and the structure is frozen at every temperature. Anharmonicity, the long free paths of sound waves, any electrons' heat and a film's interfaces are left out.", "known_error": "It usually reads low, and it failed its check on films. For about 55 bulk oxide glasses at room temperature, it gave a median 0.8 of the measured value, and 0.65 to 1.1 for eight in ten. About a quarter of those were measured as diffusivities, which we multiplied by our own heat capacities. For 19 oxide and nitride films the median was 0.8 too, but that range was 0.5 to 1.6, and it predicted the changes between one laboratory's films no better than assuming none. In–Zn and In–Ga–Zn oxides read 0.45 to 0.75, and no oxide of Hf or Zr could be checked. Other temperatures are nearly unchecked, and the cold values can be much lower still, as Si₃N₄'s was at 100 K.", "numerical_tests": "In tests on three to fourteen oxide cells each, other k-points, a higher cutoff or HSE06 moved the value at 300 K by under 2%. Twice the atoms moved Al₂O₃'s by 2%, and SiO₂'s by −1 ± 8%. VASP's force constants, with our own sum, agreed within 3% in two cells.", "cautions": ["Some of these results are doubtful; see the notes after them."], "at_300_k_w_per_m_k": 0.702, "its_standard_error_over_the_cells": 0.02, "by_cell_at_300_k_w_per_m_k": {"1": 0.728, "2": 0.761, "3": 0.692, "4": 0.725, "5": 0.645, "6": 0.662}, "thermal_diffusivity_at_300_k_mm2_per_s": 0.312, "by_temperature_w_per_m_k": {"100 K": 0.351, "150 K": 0.482, "200 K": 0.579, "250 K": 0.65, "300 K": 0.702, "400 K": 0.768, "500 K": 0.806, "600 K": 0.829}, "notes_on_the_results": {"cautions": ["In cells 2 and 4, some interpolated modes away from Γ are imaginary, and are left out."]}}, "minimum_thermal_conductivity": {"method": "Cahill and Pohl's formula, for comparison, with the speeds of sound from Voigt's averages of VASP's r²SCAN+rVV10 elastic constants. For those a learned potential proposed how the ions follow a strain.", "known_error": "For about 75 oxides and nitrides, the value at 300 K was a median 1.0 times the measured one, and 0.7 to 1.6 for eight in ten. Such cells' Young's moduli average about a fifth under the measured ones, so the speeds are probably a tenth low.", "longitudinal_and_transverse_speeds_km_per_s": [4.26, 2.28], "at_300_k_w_per_m_k": 0.79, "at_high_temperature_w_per_m_k": 0.86}, "thermodynamics": {"method": "Our harmonic sums over the same r²SCAN+rVV10 modes of our DFT code, at constant volume.", "known_error": "They weren't checked against measurements. They leave out anharmonicity, expansion, the glass transition and the configurational entropy.", "heat_capacity_j_per_g_k": {"100 K": 0.165, "150 K": 0.243, "200 K": 0.304, "250 K": 0.35, "300 K": 0.385, "400 K": 0.43, "500 K": 0.457, "600 K": 0.473}, "vibrational_entropy_at_300_k_j_per_k_and_mole_of_atoms": 20.5, "zero_point_energy_mev_per_atom": 70.0}, "vibrations": {"method": "Our sums over the same harmonic r²SCAN+rVV10 modes and Allen–Feldman diffusivities of our DFT code, with the cells pooled. A participation ratio is 1 where all atoms share a mode's energy equally.", "known_error": "They weren't checked against measurements. In four cells of various glasses, VASP's wavenumbers agreed within about 5 cm⁻¹ (root mean square). So small a cell describes the lowest band poorly, and overstates a localised mode's participation ratio.", "columns": ["per cent of the modes", "their mean diffusivity in mm²/s", "per cent of the conductivity at 300 K", "their mean participation ratio at Γ", "per cent of the infrared intensity at Γ, by the Born charges of every cell"], "by_wavenumber_per_cm": {"0 to 50": [3.0, 0.631, 8.2, 0.13, 0.2], "50 to 100": [8.5, 0.412, 15.0, 0.19, 1.0], "100 to 150": [8.3, 0.336, 11.6, 0.3, 1.8], "150 to 200": [8.2, 0.304, 10.1, 0.4, 3.8], "200 to 250": [8.5, 0.305, 10.2, 0.41, 5.5], "250 to 300": [8.0, 0.306, 9.1, 0.4, 7.6], "300 to 350": [7.3, 0.298, 7.7, 0.39, 8.3], "350 to 400": [6.5, 0.266, 5.7, 0.36, 7.7], "400 to 450": [6.1, 0.246, 4.6, 0.32, 8.2], "450 to 500": [6.0, 0.246, 4.2, 0.29, 10.2], "500 to 550": [5.3, 0.246, 3.4, 0.27, 9.0], "550 to 600": [4.6, 0.253, 2.7, 0.25, 9.8], "600 to 650": [4.7, 0.242, 2.4, 0.25, 10.2], "650 to 700": [3.9, 0.211, 1.6, 0.22, 7.1], "700 to 750": [2.0, 0.222, 0.8, 0.21, 3.0], "750 to 800": [2.5, 0.305, 1.2, 0.23, 2.4], "800 to 850": [2.6, 0.253, 0.9, 0.2, 1.8], "850 to 900": [2.2, 0.173, 0.5, 0.13, 1.3], "900 to 950": [1.3, 0.103, 0.1, 0.1, 0.9], "950 to 1000": [0.4, 0.041, 0.0, 0.04, 0.4]}}, "dielectric_response": {"method": "Perturbation theory in r²SCAN+rVV10 by our DFT code, on a shifted 2×2×2 mesh, with the ions' part from the harmonic modes at Γ. One soft mode can dominate that part in a cell, so these are medians over every cell.", "known_error": "These weren't themselves checked against measurements. In 356 oxide cells both constants were a median 2% above those of a method in VASP, whose static constant erred by about 25% against measured oxides. That one was 1.6 to 1.8 times too high for five of nine films with much La or Zr, and only 0.4 to 0.6 of the four highest measured constants, those of Nb₂O₅, SrTa₂O₆, LaLuO₃ and a bismuth borate.", "electronic_dielectric_constant": 4.44, "static_dielectric_constant": 23.3, "mean_born_charges_e": {"Ba": 2.92, "O": -2.47, "Ta": 5.91, "Ti": 4.98}}, "run_times": ["r²SCAN+rVV10 relaxation, perturbation theory with a field and Allen–Feldman sums in our DFT code, 6 runs (96 to 101 atoms): 508 to 630 s each on 16 vCPUs (AMD EPYC)."]}